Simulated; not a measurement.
{"formula": "BaNd2ZnO5", "space_group": "I4/mcm", "property": "the electronic and static permittivities, Born charges and optical vibrations at Γ", "method": {"name": "the dielectric response, starting from the crystal as relaxed in HSE06+D3", "program": "our DFT code", "run_in": "HSE06+D3", "as_run": ["Our DFT code calculated the response to a field and the vibrations at Γ by perturbation theory in HSE06+D3, for the relaxed crystal. The force constants come from a coarser k-mesh than usual, and are corrected by the change that r²SCAN shows between the two."], "by_quantity": ["birefringence: HSE06+D3, of the electrons alone, at long wavelengths; in size", "refractive index: HSE06+D3, of the electrons alone, at long wavelengths"], "in_general": "Perturbation theory gives the electronic permittivity and, except in most magnets, the Born charges. Where it can't take the ground state's functional, another stands in. Harmonic vibrations give the ions' part. Against measurements, r²SCAN's electronic permittivity was typically 5% off (HSE06's 2%), at worst 31% high or 66% low, and the top frequency 3%. Across 120 crystals, r²SCAN's static permittivity was typically 4% off below 20, and 21% above. Our DFT code gives the electrons' response and force constants. A repeat uses VASP. Our own scripts take slopes where runs give only forces or Berry phases, impose symmetry and sum rules, find the modes, and apply Gonze and Lee's formulas.", "caveats": ["Our PAW files hold the 4f electrons of Nd in the core, as those of a trivalent ion, so its 4f moments and levels are left out unless a method treats that shell by name."]}, "notes": ["Our DFT code calculated the response to a field and the vibrations at Γ by perturbation theory in HSE06+D3, for the relaxed crystal. The force constants come from a coarser k-mesh than usual, and are corrected by the change that r²SCAN shows between the two."], "structure": {"cell": {"a": 6.69, "c": 11.438}, "sites": [["Ba", "4a", 0, 0, 0.25], ["Nd", "8h", 0.1714, 0.6714, 0], ["Zn", "4b", 0, 0.5, 0.25], ["O", "4c", 0, 0, 0], ["O", "16l", 0.1453, 0.6453, 0.3686]], "relaxed_in": "HSE06+D3", "starting_structure": "a measured one from the Crystallography Open Database"}, "values": {"electronic_permittivity": 4.19, "static_permittivity": 22.1, "refractive_index": 2.046, "birefringence": 0.018, "lowest_optical_vibration_at_Γ_in_cm⁻¹": 81, "highest_vibration_at_Γ_without_the_longitudinal_shift_in_cm⁻¹": 679, "highest_vibration_at_Γ_with_the_longitudinal_shift_in_cm⁻¹": 691}, "notes_on_the_results": {"notes": ["Electronic permittivity ε∞, with the ions held: 4.21 in the plane of a and b and 4.14 along c, with a mean of 4.19. Well below the gap and above the vibrations, the mean gives a refractive index of 2.046, and the birefringence is 0.018, with the lower index for a field along c.", "Born charges in e, as means over directions: Ba +2.72 (principal values +2.54, +2.54 and +3.09), Nd +3.95 (principal values +3.50, +3.98 and +4.39), Zn +2.01 (principal values +1.72, +1.72 and +2.58), O1 −2.63 (principal values −2.92, −2.92 and −2.04), O2 −2.50 (principal values −3.00, −2.29 and −2.22).", "Static permittivity, with the ions free and the cell held: 22.5 in the plane of a and b and 21.3 along c, with a mean of 22.1. Of the 17.9 that the ions add to the mean, 5.31 comes from the vibration at 194 cm⁻¹ (kinetic energy 46% Nd, 40% O and 10% Zn), 2.95 from that at 214 cm⁻¹ (54% O, 32% Zn and 12% Nd) and 2.45 from that at 113 cm⁻¹ (72% Ba and 12% O). The lowest vibration that adds 0.1 or more is at 105 cm⁻¹ (69% Ba and 28% Nd), and adds 0.44. The polar vibrations' mean frequency, weighted by what each adds and taken over inverse squares, is 177 cm⁻¹.", "Optical vibrations at Γ, without the longitudinal shift, run from 81 to 679 cm⁻¹, and number 51. The lowest one's kinetic energy is 78% Ba and 20% Nd, and the highest one's 100% O. With the field that a long polar wave brings, the highest frequency in any direction is 691 cm⁻¹, and that vibration's kinetic energy is 88% O."]}, "run_times": {"this_calculation": ["Our DFT code, HSE06+D3 DFPT Γ-point phonons with their ground state (18 atoms, 16 k-points): 8.9 min on 16 vCPUs (AMD EPYC).", "Our DFT code, r²SCAN DFPT Γ-point phonons with their ground state, 2 runs (18 atoms): 99 s (16 k-points) and 2.8 min (32 k-points) on 16 vCPUs.", "Our DFT code, HSE06 single point (18 atoms, 16 k-points): 23 s on 16 vCPUs (AMD EPYC).", "Our DFT code, HSE06 DFPT permittivity and Born charges with their ground state (18 atoms, 16 k-points): 3.2 min on 16 vCPUs (Intel Xeon).", "Together these used 4.5 vCPU-hours."]}}